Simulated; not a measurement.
{"formula": "SrGaSiH", "space_group": "P3m1", "property": "band gap", "method": {"name": "HSE06, without phonons or spin–orbit coupling, but for the values that name the coupling", "program": "dft", "known_error": "In our tests on 27 semiconductors to which it gave under 1 eV, HSE06 missed the measured gap by 0.2 eV on average."}, "values": {"band_gap_eV": 0.96, "gap_type": "indirect", "valence_top_at": "A", "conduction_bottom_at": "M", "least_direct_gap_eV": 1.73, "least_direct_gap_at": "M", "band_gap_with_spin_orbit_eV": 0.96}, "structure": {"cell": {"a": 4.164, "c": 4.987}, "sites": [["Sr", "1a", 0, 0, 0], ["Ga", "1b", "1/3", "2/3", 0.4499], ["Si", "1c", "2/3", "1/3", 0.5525], ["H", "1b", "1/3", "2/3", 0.1006]], "relaxed_in": "r²SCAN", "starting_structure": "a calculated one from the Materials Project"}, "ground_state": {"method": "r²SCAN", "program": "dft", "energy_above_hull_meV_per_atom": 0, "band_gap_eV": 0.7, "magnetic_order": "none"}, "notes_on_the_results": {"notes": ["Spin–orbit coupling doesn't change the gap in r²SCAN on this structure, and so is taken not to change HSE06's."]}, "run_times": {"this_property": ["HSE06 single point with band energies (4 atoms, 243 k-points, bands at 4 k-points): 16 s on 16 vCPUs (Intel Xeon).", "r²SCAN+SOC single point with band energies (4 atoms, 243 k-points, with a search for the band edges over many further k-points): 9 s on 16 vCPUs (AMD EPYC).", "Together these used 6.7 vCPU-minutes.", "Of these, the runs added for a study of the band edges with spin–orbit coupling (methods run: r²SCAN+SOC) used 2.4 vCPU-minutes.", "A calculation may also rest on runs that weren't added for it."]}}